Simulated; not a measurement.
{"formula": "Y4PtZn3", "space_group": "P4/mmm", "property": "relaxed structure and formation energy", "method": {"name": "r²SCAN", "program": "dft", "known_error": "On alloys and other crystals with few anions or none in our tests, it missed measured formation enthalpies by 0.05 eV per atom and volumes by 1.5% on average. Its competing phases and elements may have used any of our builds. Put on one zero, their energies agreed within 0.13 meV per atom in nine of ten, but about one magnetic run in fifty ended in another state."}, "notes": ["A learned potential took the relaxation's first steps, and DFT finished it. No distortion of lower symmetry was looked for, except any that an order of spins or orbitals brings, so the crystal may be unstable against one.", "The values with spin–orbit coupling rest on a further run, with no atom moved. All the others leave it out.", "The hull is built from a list of measured and predicted phases of these elements, in the same method. Most of those were relaxed by a learned potential and then loosely by DFT, which in a few left the potential's cell as it was.", "In our tests the cohesive energies of 22 transition metals missed by 0.4 eV per atom on average, and a compound carries its elements' errors in proportion.", "The states at the Fermi level are averaged over about 0.1 eV.", "A label such as Y1 counts that element's sites, in the structure's order.", "The formation energy is relative to hcp Y (ferromagnetic in r²SCAN, unlike the real metal; the moments lower that metal by about 40 meV per Y atom), fcc Pt and hcp Zn.", "Our list of phases has no other structure of this formula, so none was compared."], "structure": {"cell": {"a": 3.555, "c": 14.056}, "sites": [["Y", "2g", 0, 0, 0.1186], ["Y", "2g", 0, 0, 0.3733], ["Pt", "1c", 0.5, 0.5, 0], ["Zn", "1d", 0.5, 0.5, 0.5], ["Zn", "2h", 0.5, 0.5, 0.25]], "relaxed_in": "r²SCAN", "before_relaxation": {"source": "a calculated one from the Alexandria database", "space_group": "P4/mmm", "cell": {"a": 3.577, "c": 14.079}, "sites": [["Y", "2g", 0, 0, 0.119], ["Y", "2g", 0, 0, 0.3732], ["Pt", "1c", 0.5, 0.5, 0], ["Zn", "1d", 0.5, 0.5, 0.5], ["Zn", "2h", 0.5, 0.5, 0.2498]]}}, "values": {"formation_energy_eV_per_atom": -0.622, "energy_above_hull_meV_per_atom": 18, "cohesive_energy_eV_per_atom": 3.94, "band_gap_eV": 0.0, "states_at_fermi_level_per_eV_per_atom": 0.7, "unenhanced_sommerfeld_coefficient_mJ_per_K2_per_mol_of_atoms": 1.66, "density_g_per_cm3": 6.98, "volume_Å3_per_atom": 22.21, "magnetic_order": "none", "formation_energy_with_spin_orbit_eV_per_atom": -0.614, "band_gap_with_spin_orbit_eV": 0.0, "states_at_fermi_level_with_spin_orbit_per_eV_per_atom": 0.7, "dimensions_of_bonding": 3, "is_polar": false, "nearest_neighbours_Å": {"Y–Pt": 3.02, "Y–Zn": 3.05}, "neighbours": {"Y1": "4 Pt at 3.02 Å, 4 Zn at 3.12 Å and 6 Y (1 at 3.33, 4 at 3.56 and 1 at 3.58 Å)", "Y2": "8 Zn (4 at 3.05 and 4 at 3.08 Å) and 6 Y (5 at 3.56 and 1 at 3.58 Å)", "Pt": "8 Y at 3.02 Å [cube]", "Zn1": "8 Y at 3.08 Å", "Zn2": "8 Y (4 at 3.05 and 4 at 3.12 Å)"}, "shortest_distances_of_other_pairs_Å": {"Pt–Zn": 3.51, "Zn–Zn": 3.51, "Pt–Pt": 3.56}, "lowest_mixture_of_other_formulas": [{"formula": "Y2Pt", "space_group": "Pnma", "share_of_atoms": 0.375, "formation_energy_eV_per_atom": -0.998, "structure_is_from": "the Materials Project"}, {"formula": "YZn2", "space_group": "Imma", "share_of_atoms": 0.375, "formation_energy_eV_per_atom": -0.453, "structure_is_by_analogy": true}, {"formula": "YZn", "space_group": "Pm-3m", "share_of_atoms": 0.25, "formation_energy_eV_per_atom": -0.385, "structure_is_from": "the Materials Project"}], "energy_above_that_mixture_meV_per_atom": 18}, "notes_on_the_results": {"notes": ["The relaxed crystal is itself among the listed phases, one from Alexandria.", "No lower state came from starting with parallel or opposed spins."]}, "run_times": {"relaxation_and_ground_state": ["The learned potential PET-MAD, first guess at the structure, which DFT may not use (8 atoms): 12 s on 4 vCPUs (AMD EPYC).", "r²SCAN single point, 12 runs: from 10 s (8 atoms, 196 k-points, light settings) to 47 s (16 atoms, 98 k-points, spin-polarised, light settings) on 4 vCPUs (AMD EPYC), summing to 3.8 min.", "r²SCAN single point (16 atoms, 128 k-points, spin-polarised, light settings): 17 s on 16 vCPUs (AMD EPYC).", "r²SCAN relaxation (8 atoms, 256 k-points, 4 steps): 24 s on 4 vCPUs (AMD EPYC).", "r²SCAN relaxation (8 atoms, 484 k-points, 5 steps): 11 s on 16 vCPUs (AMD EPYC).", "r²SCAN single point with band energies (8 atoms, 256 k-points, bands at 141 k-points): 5 s on 16 vCPUs (AMD EPYC).", "r²SCAN single point with density of states (8 atoms, 98 k-points, 784-point k-mesh for the density of states): 16 s on 4 vCPUs (AMD EPYC).", "r²SCAN+SOC single point with density of states (8 atoms, 98 k-points, 784-point k-mesh for the density of states): 11 s on 16 vCPUs (AMD EPYC).", "Together these used 30 vCPU-minutes."]}}